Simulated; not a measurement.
{"material": "amorphous Si₀.₆Hf₀.₄O₁.₇₁N₀.₁₉ on Si₃Ge", "family": "amorphous insulators on silicon, germanium and other cubic channels", "design": {"channel": "Si3Ge", "host": "Si", "guest": "Hf", "share": 0.4, "nitrogen": 0.1}, "what": "one cell of amorphous Si₀.₆Hf₀.₄O₁.₇₁N₀.₁₉", "formula": "Hf15N8O64Si23", "method": "Quenched from the melt with the learned potential PET-MAD, which also gave the vibrations, and relaxed with its cell in r²SCAN (our DFT code). The gap with vibrations is from one snapshot, so its difference from the gap at rest is noisy. A gap is at Γ. It passes over one filled level for every 20 anions, and up to as many empty ones that are spread over fewer than ten atoms. The optical permittivity is from r²SCAN in VASP.", "check_against_measurements": {"summary": "This method failed its check, against internal photoemission from one group on 12 channels and photoemission from seven groups on silicon. Between channels, a change in the insulator's conduction edge over the channel's valence edge was 0.68 eV off (root mean square), where 0.5 was allowed and predicting no change gives 0.70. A change of insulator was 0.69 eV off for electrons, against 0.64, and 0.87 for holes, against 0.92. Without silica, both were about twice as far off as predicting no change. Against internal photoemission, the conduction edges of insulators other than silica lay 0.5 eV too low on silicon, on average, and 0.5 eV too high on germanium. Barriers for holes were 0.7 eV too high on average, and Al₂O₃'s and HfO₂'s on silicon 0.9 to 2.3 eV too high. Nine of the alloy channels weren't compared, SiGe among them. The channel's gap, which the barrier for electrons subtracts, is unchecked, as are the density, the permittivity and the bonds.", "properties": {}}, "caveats": ["By our own rule, a cell is partly crystallised if its cations' strongest Bragg peak is over half a perfect crystal's. Glassy ones have 0.15 to 0.4 of it, and some lie between.", "The hybrid's gaps of these glasses can miss those of real films by about 2 eV either way. Silica's is 9.9 eV against a measured 8.9 (Afanas'ev and Stesmans, 2000)."], "quench_ps": 13.8, "partly_crystallised": false, "density_g_cm3": 4.834, "optical_permittivity_zz": 2.987, "gap_ev": {"r2scan": 4.511, "hse06": 5.533, "dielectric_dependent_pbe0": 7.058, "dielectric_dependent_pbe0_with_vibrations": 6.872}, "cations": {"Hf": {"anions_around": 5.667, "median_bond_angstrom": 2.09}, "Si": {"anions_around": 4.0, "median_bond_angstrom": 1.632}}, "largest_force_left_ev_angstrom": 0.042, "structure_from_learned_potential": {"lattice_angstrom": [[11.576, 0.0, 0.0], [0.0, 11.576, 0.0], [0.0, 0.0, 11.576]], "sites_fractional": [["O", 0.5206, 0.7914, 0.0216], ["O", 0.6434, 0.2924, 0.4163], ["O", 0.6319, 0.6164, 0.9203], ["O", 0.5583, 0.7796, 0.7894], ["O", 0.292, 0.8054, 0.5325], ["Hf", 0.955, 0.9774, 0.1428], ["O", 0.9426, 0.0417, 0.9868], ["O", 0.2835, 0.5825, 0.9529], ["O", 0.3359, 0.4784, 0.1647], ["Si", 0.3097, 0.8515, 0.2264], ["N", 0.095, 0.1513, 0.5705], ["Hf", 0.2179, 0.5978, 0.1572], ["O", 0.0758, 0.8327, 0.9364], ["O", 0.4368, 0.8114, 0.2766], ["Si", 0.9624, 0.7215, 0.4708], ["O", 0.478, 0.5746, 0.3317], ["Hf", 0.8008, 0.5485, 0.9871], ["Si", 0.9917, 0.7402, 0.0008], ["Hf", 0.9163, 0.4254, 0.4492], ["Si", 0.7145, 0.3188, 0.5399], ["Si", 0.3863, 0.5111, 0.6624], ["O", 0.4489, 0.4032, 0.6024], ["O", 0.3066, 0.2445, 0.499], ["Si", 0.8091, 0.9069, 0.6128], ["O", 0.6421, 0.0878, 0.3365], ["O", 0.48, 0.5801, 0.7418], ["O", 0.4465, 0.2247, 0.3234], ["O", 0.7556, 0.454, 0.5422], ["O", 0.5089, 0.9002, 0.4527], ["O", 0.9085, 0.0036, 0.6255], ["O", 0.2224, 0.8846, 0.333], ["Hf", 0.2389, 0.1126, 0.1296], ["O", 0.2954, 0.4603, 0.7568], ["O", 0.6479, 0.2775, 0.6507], ["N", 0.3139, 0.5941, 0.5609], ["O", 0.9866, 0.2377, 0.8819], ["Si", 0.0111, 0.3637, 0.9393], ["Si", 0.0454, 0.0322, 0.6305], ["Si", 0.5554, 0.1808, 0.3975], ["O", 0.7443, 0.8981, 0.7394], ["O", 0.092, 0.5064, 0.2483], ["O", 0.5537, 0.4016, 0.2096], ["O", 0.9353, 0.8017, 0.1198], ["O", 0.7051, 0.9631, 0.5322], ["O", 0.3177, 0.903, 0.8991], ["Si", 0.0291, 0.1056, 0.8976], ["O", 0.7079, 0.6162, 0.7137], ["Si", 0.5652, 0.9883, 0.5474], ["O", 0.1106, 0.0197, 0.1733], ["O", 0.5795, 0.9817, 0.1443], ["O", 0.2865, 0.0304, 0.4899], ["N", 0.8545, 0.7763, 0.5618], ["O", 0.4816, 0.2321, 0.819], ["Si", 0.5939, 0.6462, 0.7847], ["Hf", 0.4751, 0.2431, 0.6506], ["N", 0.874, 0.6033, 0.4134], ["Si", 0.4373, 0.2487, 0.9469], ["Si", 0.2671, 0.4549, 0.8929], ["Hf", 0.7361, 0.6365, 0.5462], ["O", 0.3439, 0.3527, 0.9547], ["O", 0.0741, 0.4256, 0.4943], ["O", 0.5364, 0.2557, 0.041], ["Si", 0.2346, 0.1422, 0.5618], ["Si", 0.6106, 0.9081, 0.7781], ["O", 0.1028, 0.9187, 0.5536], ["Si", 0.3201, 0.277, 0.361], ["O", 0.3409, 0.974, 0.1557], ["N", 0.0938, 0.6741, 0.5225], ["O", 0.8754, 0.0673, 0.2573], ["Si", 0.2183, 0.9122, 0.4719], ["Hf", 0.4301, 0.7023, 0.4299], ["O", 0.7156, 0.2474, 0.1753], ["O", 0.5029, 0.5946, 0.1079], ["Hf", 0.4792, 0.9541, 0.0163], ["O", 0.8367, 0.2626, 0.4929], ["O", 0.696, 0.4205, 0.0307], ["O", 0.5867, 0.9855, 0.8903], ["Si", 0.6284, 0.3337, 0.1128], ["Hf", 0.2238, 0.7497, 0.9131], ["Si", 0.592, 0.6767, 0.0466], ["Hf", 0.803, 0.2095, 0.3117], ["Hf", 0.1913, 0.5291, 0.4284], ["Hf", 0.2562, 0.052, 0.8335], ["O", 0.0921, 0.6462, 0.0344], ["O", 0.8938, 0.5444, 0.1463], ["O", 0.9089, 0.448, 0.904], ["O", 0.5796, 0.6826, 0.5082], ["Hf", 0.5979, 0.9169, 0.2978], ["O", 0.3105, 0.1375, 0.6898], ["N", 0.911, 0.3535, 0.2903], ["Si", 0.9788, 0.4358, 0.1918], ["O", 0.1579, 0.1235, 0.9664], ["N", 0.0874, 0.0354, 0.7797], ["O", 0.2112, 0.7239, 0.7429], ["O", 0.7176, 0.673, 0.1088], ["Hf", 0.8473, 0.6995, 0.2533], ["O", 0.2648, 0.7698, 0.1194], ["O", 0.1356, 0.4113, 0.8997], ["O", 0.0193, 0.3574, 0.0815], ["O", 0.9667, 0.79, 0.3445], ["Si", 0.4651, 0.5082, 0.2102], ["O", 0.8871, 0.6894, 0.9295], ["O", 0.3019, 0.4123, 0.371], ["Si", 0.2126, 0.702, 0.6031], ["O", 0.5286, 0.9649, 0.6795], ["O", 0.3713, 0.1227, 0.981], ["O", 0.2402, 0.2184, 0.2605], ["O", 0.2598, 0.6529, 0.3177], ["O", 0.7213, 0.8048, 0.2991], ["N", 0.5202, 0.1245, 0.5247]]}, "structure_after_r2scan": {"lattice_angstrom": [[11.471, 0.116, -0.198], [0.116, 11.728, -0.227], [-0.198, -0.227, 11.395]], "sites_fractional": [["O", 0.5048, 0.7831, 0.0123], ["O", 0.6437, 0.2893, 0.4165], ["O", 0.6262, 0.6133, 0.9194], ["O", 0.5725, 0.7844, 0.7857], ["O", 0.2902, 0.8096, 0.5376], ["Hf", 0.9542, 0.9772, 0.1298], ["O", 0.9388, 0.0466, 0.9768], ["O", 0.2768, 0.5805, 0.9552], ["O", 0.3405, 0.4742, 0.1656], ["Si", 0.3148, 0.8529, 0.2236], ["N", 0.0909, 0.1532, 0.5674], ["Hf", 0.22, 0.5954, 0.1547], ["O", 0.0681, 0.825, 0.9388], ["O", 0.441, 0.8061, 0.2749], ["Si", 0.9628, 0.7198, 0.4746], ["O", 0.4831, 0.5759, 0.3387], ["Hf", 0.7951, 0.5433, 0.9834], ["Si", 0.9848, 0.7353, 0.0018], ["Hf", 0.9199, 0.4266, 0.4521], ["Si", 0.7179, 0.325, 0.5407], ["Si", 0.3862, 0.515, 0.661], ["O", 0.4515, 0.4052, 0.6044], ["O", 0.3051, 0.2434, 0.5026], ["Si", 0.809, 0.9087, 0.6103], ["O", 0.6457, 0.0851, 0.3355], ["O", 0.4777, 0.5889, 0.743], ["O", 0.4446, 0.2212, 0.3238], ["O", 0.7538, 0.4586, 0.5379], ["O", 0.4944, 0.9041, 0.4565], ["O", 0.9027, 0.0096, 0.6122], ["O", 0.2265, 0.883, 0.3301], ["Hf", 0.2385, 0.11, 0.1296], ["O", 0.2928, 0.4667, 0.7509], ["O", 0.6536, 0.287, 0.6523], ["N", 0.3178, 0.5993, 0.559], ["O", 0.9837, 0.237, 0.8707], ["Si", 0.0081, 0.3628, 0.9299], ["Si", 0.0414, 0.036, 0.6212], ["Si", 0.5585, 0.1778, 0.3978], ["O", 0.7515, 0.9112, 0.7408], ["O", 0.0957, 0.5038, 0.2464], ["O", 0.5678, 0.4087, 0.2162], ["O", 0.9287, 0.8042, 0.1196], ["O", 0.6956, 0.9526, 0.5267], ["O", 0.3141, 0.9049, 0.9051], ["Si", 0.0256, 0.1068, 0.8904], ["O", 0.7118, 0.6124, 0.7151], ["Si", 0.5578, 0.9903, 0.5528], ["O", 0.113, 0.0152, 0.1641], ["O", 0.5879, 0.956, 0.1516], ["O", 0.2854, 0.0305, 0.4946], ["N", 0.8564, 0.7764, 0.567], ["O", 0.4935, 0.2296, 0.8229], ["Si", 0.5969, 0.6497, 0.7823], ["Hf", 0.4807, 0.2491, 0.6541], ["N", 0.877, 0.6008, 0.4148], ["Si", 0.4356, 0.2476, 0.9465], ["Si", 0.2621, 0.4552, 0.8866], ["Hf", 0.7372, 0.639, 0.547], ["O", 0.3407, 0.3516, 0.9437], ["O", 0.0809, 0.4293, 0.4959], ["O", 0.529, 0.2591, 0.0511], ["Si", 0.2323, 0.1455, 0.5643], ["Si", 0.619, 0.9126, 0.7828], ["O", 0.0975, 0.9223, 0.5423], ["Si", 0.3187, 0.2764, 0.3646], ["O", 0.3456, 0.9736, 0.1582], ["N", 0.0962, 0.6738, 0.5247], ["O", 0.8813, 0.0678, 0.2512], ["Si", 0.2176, 0.9139, 0.4708], ["Hf", 0.4278, 0.7062, 0.4329], ["O", 0.7207, 0.2448, 0.171], ["O", 0.501, 0.595, 0.1116], ["Hf", 0.482, 0.9484, 0.0194], ["O", 0.8423, 0.2686, 0.4943], ["O", 0.694, 0.416, 0.0265], ["O", 0.5962, 0.9817, 0.9037], ["Si", 0.632, 0.3351, 0.1132], ["Hf", 0.2244, 0.7533, 0.9205], ["Si", 0.5846, 0.6752, 0.0473], ["Hf", 0.8088, 0.2093, 0.3106], ["Hf", 0.1898, 0.5298, 0.4239], ["Hf", 0.2565, 0.0514, 0.8319], ["O", 0.0836, 0.6428, 0.0426], ["O", 0.8901, 0.5391, 0.1459], ["O", 0.9015, 0.4445, 0.8941], ["O", 0.5787, 0.6932, 0.5196], ["Hf", 0.6025, 0.9105, 0.3131], ["O", 0.3092, 0.1423, 0.6959], ["N", 0.9161, 0.3524, 0.2891], ["Si", 0.9797, 0.4328, 0.1901], ["O", 0.1555, 0.1247, 0.965], ["N", 0.086, 0.034, 0.7732], ["O", 0.2173, 0.7292, 0.7464], ["O", 0.7135, 0.6747, 0.1099], ["Hf", 0.8465, 0.6959, 0.2536], ["O", 0.265, 0.7686, 0.1161], ["O", 0.1301, 0.4117, 0.889], ["O", 0.0195, 0.3574, 0.0742], ["O", 0.9666, 0.7847, 0.3486], ["Si", 0.4703, 0.5089, 0.2136], ["O", 0.8784, 0.6821, 0.9287], ["O", 0.3057, 0.4109, 0.3762], ["Si", 0.2166, 0.7057, 0.6049], ["O", 0.5295, 0.972, 0.6878], ["O", 0.3712, 0.1237, 0.9781], ["O", 0.2323, 0.2182, 0.2631], ["O", 0.2617, 0.6522, 0.3176], ["O", 0.7179, 0.7902, 0.3163], ["N", 0.5241, 0.1268, 0.5271]]}, "run_times": ["r²SCAN and HSE06 on the channel's crystal in our DFT code (8 atoms): 120 s on 16 vCPUs (Intel Xeon).", "melt, quench and vibrations of the glass with PET-MAD, 6 runs (110 atoms): 2,284 to 2,902 s each on 4 vCPUs (AMD EPYC).", "r²SCAN relaxation of the glass in our DFT code, 6 runs (110 atoms): 137 to 365 s each on 16 vCPUs (AMD EPYC, Intel Xeon).", "levels of the glass in our DFT code, once with HSE06 and twice with dielectric-dependent PBE0, 6 runs (110 atoms): 372 to 637 s each on 16 vCPUs (AMD EPYC, Intel Xeon).", "melt and quench of the insulator on the channel with PET-MAD, 10 runs (228 atoms): 1,138 to 1,678 s each on 16 vCPUs (AMD EPYC).", "r²SCAN relaxation of the stack in our DFT code, 10 runs (228 atoms): 170 to 402 s each on 16 vCPUs (AMD EPYC, Intel Xeon)."]}